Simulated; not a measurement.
{"formula": "ZnZrNb2O8", "space_group": "P2", "property": "effective masses", "method": {"name": "r²SCAN without spin–orbit coupling or phonons, as the bare bands' conductivity masses, averaged over each edge's carriers at 300 K", "program": "The DFT code and BoltzTraP2 26.3.1", "known_error": "We have no test on bands as narrow as its holes', whose masses depend strongly on the functional, and whose real carriers often hop as small polarons, while in our tests the electrons' masses of 12 semiconductors were 8% off HSE06's."}, "notes": ["A carrier's mass is the harmonic mean over directions.", "The distance to the next band is the least at one k-point, among the states within 0.1 eV of the edge.", "Coordinates of k are in the reciprocal axes of the conventional cell.", "The remaining notes are on the crystal's structure and ground state.", "In a wide-gap oxide of Ti, V, Nb, Ta, Mo or W, the gap in r²SCAN is typically 0 to 15% below the measured edge of absorption, by our tests."], "caution": "Some of these results are doubtful; see the notes after them.", "values": {"electron_mass_mₑ": 2.7, "electron_masses_by_direction_mₑ": {"at 15° from [10−1]": 1.8, "at 18° from [101]": 2.5, "along b": 5.7}, "electron_density_of_states_mass_mₑ": 5.0, "effective_density_of_conduction_states_at_300_K_per_cm3": 2.8e+20, "conduction_bottom_at": "zone-boundary point k = (0, 0, 0.5)", "distance_to_the_next_conduction_band_eV": 0.07, "hole_mass_mₑ": 3.4, "hole_masses_by_direction_mₑ": {"along b": 2.4, "at 5° from [101]": 2.7, "at 8° from [10−1]": 13}, "hole_density_of_states_mass_mₑ": 6.0, "effective_density_of_valence_states_at_300_K_per_cm3": 3.7e+20, "valence_top_at": "near k = (0.29, 0, −0.34)", "distance_to_the_next_valence_band_eV": 0.16}, "structure": {"cell": {"a": 4.822, "b": 5.733, "c": 5.06, "beta": 91.12}, "sites": [["Zn", "1a", 0, 0, 0], ["Zr", "1b", 0, 0.3766, 0.5], ["Nb", "1c", 0.5, 0.5244, 0], ["Nb", "1d", 0.5, 0.8899, 0.5], ["O", "2e", 0.233, 0.0843, 0.3406], ["O", "2e", 0.2424, 0.3191, 0.838], ["O", "2e", 0.2771, 0.5901, 0.3168], ["O", "2e", 0.285, 0.8039, 0.8114]], "relaxed_in": "r²SCAN", "starting_structure": "a calculated one from the Materials Project"}, "ground_state": {"method": "r²SCAN", "program": "dft", "energy_above_hull_meV_per_atom": 17, "magnetic_order": "none"}, "notes_on_the_results": {"notes": ["HSE06 puts the conduction bottom at Γ, so the electrons' masses may differ from these."]}, "run_times": {"this_property": ["r²SCAN single point with band energies, 2 runs (12 atoms, 72 k-points): 7 s (bands at 2 k-points) and 21 s (bands at 111 k-points) on 4 vCPUs (AMD EPYC).", "r²SCAN single point with band energies, 4 runs (12 atoms, 72 k-points): from 10 s (bands at 262 k-points) to 19 s (bands at 320 k-points) on 16 vCPUs (AMD EPYC), summing to 54 s.", "BoltzTraP2, band interpolation and Boltzmann transport (12 atoms, 7 bands, 631 irreducible k-points): 8 s on 4 vCPUs (Intel Xeon).", "Together these used 17 vCPU-minutes."]}}